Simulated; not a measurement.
{"formula": "In2GeS4", "space_group": "C2/m", "property": "lattice thermal conductivity", "of": {"temperature_K": 300}, "method": {"name": "harmonic phonons by finite displacements in r²SCAN", "program": "Our DFT code for the forces and phonopy 4.13 for the interpolation, with our own scripts for the force constants and sums", "known_error": "In our tests of r²SCAN, 11 of 136 crystals with a measured structure had an imaginary mode, and in 7 crystals whose lowest mode was at 20i to 73i cm⁻¹, VASP's lay within 9 cm⁻¹ of it."}, "notes": ["Wavevectors q are in the reciprocal axes of the conventional cell."], "caution": "Some of these results are doubtful; see the notes after them.", "values": {"conductivity_W_per_m_K": null}, "structure": {"cell": {"a": 13.735, "b": 3.85, "c": 6.51, "beta": 114.57}, "sites": [["In", "4i", 0.2741, 0, 0.2865], ["Ge", "2a", 0, 0, 0], ["S", "4i", 0.1263, 0, 0.4474], ["S", "4i", 0.3612, 0, 0.007]], "relaxed_in": "r²SCAN", "starting_structure": "a calculated one from the Alexandria database"}, "ground_state": {"method": "r²SCAN", "program": "our DFT code", "energy_above_hull_meV_per_atom": 80, "magnetic_order": "none"}, "notes_on_the_results": {"notes": ["No conductivity was calculated, since the Boltzmann equation needs every phonon to be real.", "There are imaginary modes at 5 of the 6 wavevectors that were calculated. The lowest calculated mode is 82i cm⁻¹ at q = (0, 0, 1/2). It has 73% of its kinetic energy on S and 24% on Ge. S moves furthest. So the crystal would distort at 0 K, unless zero-point motion prevents it. Heat can make such a structure stable, which harmonic phonons can't show.", "The remaining notes are on the crystal's structure and ground state.", "Another structure of this formula, one built by analogy with a form of PbIn₂S₄, in space group Pnma, lies 38 meV per atom below the crystal.", "At its size, the gap in r²SCAN is typically 20 to 40% too narrow, by our tests, and can be under half the real one."]}, "run_times": {"this_property": ["Our DFT code, r²SCAN single point (7 atoms, 384 k-points): 26 s on 4 vCPUs (AMD EPYC).", "Our DFT code, r²SCAN single point, 64 runs: from 8 s (7 atoms, 384 k-points) to 24 s (14 atoms, 192 k-points) on 16 vCPUs (AMD EPYC), summing to 18 min.", "Our DFT code, r²SCAN DFPT permittivity and Born charges with their ground state (7 atoms, 144 k-points, 576-point k-mesh for the density and further k-points of its own for the field's response): 55 s on 16 vCPUs (AMD EPYC).", "phonopy, phonon spectrum and thermal properties from given force constants (7 atoms): 2 s on 4 vCPUs (Intel Xeon).", "phonopy, phonon density of states from given force constants (7 atoms): 2 s on 4 vCPUs (Intel Xeon).", "Together these used 5.1 vCPU-hours."]}}